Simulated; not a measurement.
{"material": "amorphous HfO₂", "defect": "Ti in place of Hf", "method": "These results are calculated by density functional theory, in the hybrid HSE06 unless a key names another functional. The film is modelled by 6 periodic cells, with no surface, which were chosen from 12 for a low energy and a wide gap. First the learned potential PET-MAD-S 1.6 quenched them from the melt at about 70 K/ps, with springs to keep hot anions from pairing. r²SCAN then aged each by keeping whichever of over 100 local disturbances lowered it, and r²SCAN+rVV10 relaxed it to zero stress. Plain r²SCAN then relaxed its atoms once more. Each site is a random Hf atom of a cell. The film only relaxes about the defect, and isn't melted or annealed with it, so an impurity that was there during growth may be bonded otherwise. Our plane-wave PAW DFT code relaxed each charge at fixed volume and spin, first in r²SCAN (500 eV) from distorted starts and from the neighbouring charges' structures, and then in HSE06 (450 eV) from the best of those, at Γ. Spin–orbit coupling and zero-point motion are left out. Charged cells have Kumagai and Oba's correction, and vertical levels that of Gake et al., both in our own code, with the film's dielectric constants from perturbation theory in r²SCAN, at Γ in one to three of its cells.", "known_error": "In our tests, mostly on vacancies, H and main-group guests in oxides and nitrides, a site's thermodynamic level in HSE06 moved by 0.05 eV in VASP at the same structures (root mean square), by 0.2 in a cell four times as large, and by 0.2 with 60% more starts, which moved a mean of six sites by 0.1. Most hardly moved, and a few by 1 eV or more. Those starts moved HSE06's vertical levels by 0.4 eV, and formation energies in both HSE06 and r²SCAN by 0.2, apart from two sites in Si₃N₄. Where we compared them, HSE06's gaps of such cells lay from about 1.5 eV under measured ones (SiO₂ and AlN) to about 1 over (Nb₂O₅), so whether a level near an edge is in a real film's gap isn't settled.", "check_against_measurements": "In HSE06, eleven vertical levels in amorphous oxides were 0.9 eV from measured absorption, photoemission and detrapping energies (root mean square), which misses our bar of 0.6, though an absorption also has the attraction that these leave out. The error in a change was 1.2 eV, against 2.1 for predicting none. HSE06's thermodynamic levels in two silicate glasses failed against redox potentials in melts: under 80% of pairs were in order, and changes were worse than predicting none. A melt compensates each charge and these cells don't, and the errors follow the defect's charge, by about 1 eV for each unit.", "definitions": "A level is the Fermi level at which two relaxed charges are equal in energy, whatever barrier lies between them. A vertical level keeps the atoms of its first charge, and has no attraction between electron and hole. Each method's edges are its own highest filled and lowest empty levels of the same cell with nothing added. They can be tail states, and they and the film's own traps can lie on the miscoordinated atoms that a fast quench leaves. U is the level at which a charge gains an electron less that at which it loses one. It is given only at sites where every carrier is on or beside the defect, and the spin on the Ti changes in both steps with no bond between anions made or broken, so its mean needn't be the difference of the mean levels. A carrier counts as spread if under about half of it lies in a sphere of 15 atoms' volume. So small a cell can't hold a shallow, hydrogen-like state. A state with no unpaired electron is spin-restricted. Each method has its own state of each charge, which is the lowest that it found, except that one with a spread carrier has to be 0.7 eV lower to count, and one with a carrier trapped elsewhere 0.5 eV. Charges that weren't tried can be lower, as the film itself can trap further carriers. A bond is any contact within 0.45 Å of the covalent radii's sum that no third atom bridges at over 80°. Formation energies have the Fermi level at the method's own valence edge, and exchange atoms with ω-Ti and hcp Hf. They leave out what the glass itself gained, where undoing the defect shows a gain. If the Ti held all the change, its formal valence would be the charge plus 4. An atom's spin or share is that in its Voronoi cell.", "charges_tried": ["+1", "0", "−1", "−2"], "site": "1 of 6", "place_angstrom": [6.95, 5.21, 3.91], "bonds_of_the_Hf_that_was_there_in_r2scan": "O at 2.08, O at 2.10, O at 2.13, O at 2.15, O at 2.16, O at 2.17, O at 2.24 Å", "the_host_cells_atoms_by_number_of_bonds_in_r2scan": {"Hf": {"6": 14, "7": 14, "8": 8}, "O": {"2": 1, "3": 41, "4": 29, "5": 1}}, "structure_before_relaxing_made_from_the_r2scan_host": {"lattice_angstrom": [[10.566, 0.143, -0.157], [0.142, 10.863, -0.103], [-0.16, -0.101, 11.085]], "positions_angstrom": {"Hf1": [2.83, 9.88, 4.2], "Hf2": [1.1, 7.46, 5.82], "Hf3": [1.39, 3.92, 6.67], "Hf4": [3.85, 0.9, 6.82], "Hf5": [7.63, 8.93, 0.02], "Hf6": [0.51, 0.97, 2.54], "Hf7": [5.43, 5.91, 0.82], "Hf8": [6.88, 2.79, 9.57], "Hf9": [0.2, 3.37, 9.79], "Hf10": [7.76, 5.95, 9.0], "Hf11": [4.7, 8.28, 9.58], "Hf12": [6.27, 1.46, 5.02], "Hf13": [2.4, 4.17, 1.29], "Hf14": [4.3, 10.54, 1.34], "Hf15": [9.91, 8.02, 3.05], "Hf16": [9.15, 10.54, 5.29], "Hf17": [3.37, 2.3, 9.87], "Hf18": [4.66, 7.24, 6.59], "Hf19": [7.89, 0.35, 2.36], "Hf20": [9.37, 0.56, 10.02], "Hf21": [6.86, 10.21, 8.13], "Hf22": [10.09, 8.23, 8.78], "Hf23": [8.76, 3.55, 6.16], "Hf24": [6.33, 8.5, 3.11], "Hf25": [0.06, 4.59, 3.46], "Hf26": [2.98, 2.38, 4.25], "Hf27": [1.3, 10.69, 7.79], "Hf28": [5.25, 2.62, 1.64], "Hf29": [8.43, 3.65, 1.19], "Hf30": [0.07, 6.25, 0.44], "Hf31": [7.87, 7.48, 5.91], "Hf32": [2.57, 5.91, 9.0], "Hf33": [5.49, 4.24, 6.86], "Hf34": [1.37, 9.25, 11.39], "Hf35": [3.57, 5.76, 3.68], "O36": [3.37, 9.23, 10.92], "O37": [9.57, 8.49, 5.09], "O38": [4.22, 0.54, 4.81], "O39": [8.63, 4.25, 3.15], "O40": [2.27, 2.12, 6.36], "O41": [9.65, 5.28, 9.69], "O42": [1.65, 5.54, 2.61], "O43": [7.63, 1.1, 8.89], "O44": [7.4, 4.0, 7.93], "O45": [3.64, 5.94, 1.58], "O46": [0.39, 12.24, 8.94], "O47": [6.81, 3.52, 5.24], "O48": [5.11, 5.43, 5.17], "O49": [10.19, 3.73, 7.6], "O50": [8.99, 2.66, 10.37], "O51": [10.46, 3.65, 5.08], "O52": [4.62, 2.68, 5.79], "O53": [3.1, 7.26, 5.18], "O54": [4.35, 1.15, 11.2], "O55": [5.33, 8.9, 7.7], "O56": [0.48, 11.11, 0.58], "O57": [2.15, -0.59, 2.12], "O58": [1.9, 2.61, -0.04], "O59": [2.14, 3.74, 8.69], "O60": [1.23, 8.68, 4.12], "O61": [7.28, 10.46, 4.15], "O62": [7.04, 4.73, 10.56], "O63": [3.84, 1.41, 2.5], "O64": [6.16, 7.8, 1.01], "O65": [2.97, 0.69, 8.67], "O66": [1.38, 2.88, 2.81], "O67": [6.01, 9.84, 10.01], "O68": [10.43, 4.32, 0.96], "O69": [8.49, 10.78, 0.35], "O70": [8.93, 7.05, 7.67], "O71": [0.64, 8.7, 7.35], "O72": [0.51, 8.13, 1.46], "O73": [8.61, 9.6, 9.19], "O74": [5.5, 6.5, 3.01], "O75": [8.98, 7.48, 10.52], "O76": [10.68, 6.4, 4.44], "O77": [6.57, 1.85, 3.04], "O78": [4.28, 3.85, 0.23], "O79": [2.4, 4.37, 4.91], "O80": [1.57, 5.08, 10.73], "O81": [3.95, 5.31, 7.51], "O82": [3.97, 3.81, 2.96], "O83": [7.83, 7.12, 3.82], "O84": [8.25, 5.44, 5.61], "O85": [5.99, 8.08, 5.23], "O86": [9.84, 10.76, 3.3], "O87": [0.06, 11.17, 6.43], "O88": [6.11, -0.6, 1.78], "O89": [9.62, 6.34, 2.04], "O90": [6.39, 6.3, 7.3], "O91": [4.21, 6.37, 10.19], "O92": [3.28, 7.69, 8.19], "O93": [6.61, 7.43, 9.67], "O94": [6.91, 2.36, 0.45], "O95": [5.85, 0.65, 6.95], "O96": [9.22, 1.97, 2.02], "O97": [1.09, 7.4, 10.07], "O98": [8.2, 1.56, 5.74], "O99": [6.47, 4.42, 1.95], "O100": [8.0, 9.49, 6.66], "O101": [0.52, 9.84, 9.56], "O102": [8.29, 8.94, 2.13], "O103": [1.32, 5.94, 7.26], "O104": [1.69, 0.76, 4.18], "O105": [2.78, 10.13, 6.31], "O106": [4.37, 9.18, 3.05], "O107": [5.03, 2.86, 8.65], "Ti108": [6.95, 5.21, 3.91]}}, "gap_in_hse06_ev": 5.63, "gap_in_r2scan_ev": 4.49, "levels": [{"charges": "+1/0", "above_valence_edge_in_hse06_ev": 1.1, "below_conduction_edge_in_hse06_ev": 4.54, "above_valence_edge_in_r2scan_ev": 0.44, "notes_on_hse06": ["Here the spin changes on the atoms beside the Ti, and hardly on the Ti itself."]}, {"charges": "0/−1", "above_valence_edge_in_hse06_ev": 3.58, "below_conduction_edge_in_hse06_ev": 2.06, "above_valence_edge_in_r2scan_ev": 3.12}, {"charges": "−1/−2", "above_valence_edge_in_hse06_ev": 5.1, "below_conduction_edge_in_hse06_ev": 0.53, "above_valence_edge_in_r2scan_ev": 4.27}], "vertical_levels": [{"from_charge": "+1", "to_charge": "0", "above_valence_edge_in_hse06_ev": 3.07, "below_conduction_edge_in_hse06_ev": 2.56}, {"from_charge": "0", "to_charge": "+1", "above_valence_edge_in_hse06_ev": -0.22, "below_conduction_edge_in_hse06_ev": 5.86, "notes_on_hse06": ["Here it lies within the valence band."]}, {"from_charge": "0", "to_charge": "−1", "above_valence_edge_in_hse06_ev": 4.64, "below_conduction_edge_in_hse06_ev": 1.0}, {"from_charge": "−1", "to_charge": "0", "above_valence_edge_in_hse06_ev": 2.54, "below_conduction_edge_in_hse06_ev": 3.09}, {"from_charge": "−1", "to_charge": "−2", "above_valence_edge_in_hse06_ev": 5.96, "below_conduction_edge_in_hse06_ev": -0.33, "notes_on_hse06": ["Here it lies within the conduction band."]}, {"from_charge": "−2", "to_charge": "−1", "above_valence_edge_in_hse06_ev": 4.18, "below_conduction_edge_in_hse06_ev": 1.46}], "u_by_charge_in_hse06_ev": {"−1": 1.53}, "states_in_hse06": [{"charge": "+1", "unpaired_electrons": 1, "carriers": "on or beside the defect", "lowest_of_the_charges_tried_at_fermi_levels": "below 1.10 eV", "formation_energy_in_r2scan_ev": 1.38, "correction_included_in_hse06_ev": -0.12, "bonds_of_the_added_Ti": "O at 1.85, O at 1.90, O at 2.00, O at 2.07, O at 2.13, O at 2.24, O at 2.51 Å", "atoms_with_most_spin": [{"atom": "O74", "spin": 0.61, "from_the_added_atom_angstrom": 2.2, "bonds": "Hf at 2.07, Hf at 2.21, Ti at 2.24 Å"}, {"atom": "O45", "spin": 0.31, "from_the_added_atom_angstrom": 3.9, "bonds": "Hf at 2.01, Hf at 2.08, Hf at 2.48 Å"}], "other_minima": [{"uncorrected_energy_over_this_in_hse06_ev": 0.36, "unpaired_electrons": 1}, {"uncorrected_energy_over_this_in_hse06_ev": 0.48, "unpaired_electrons": 1}], "unpaired_electrons_tried_in_either_method": [1], "starts": {"HSE06": 3, "r²SCAN": 8}, "largest_force_ev_per_angstrom": 0.034, "relaxed_positions_of_atoms_that_moved_over_0.15_angstrom": {"Hf7": [5.59, 5.89, 0.54], "O45": [3.97, 6.06, 1.74], "O64": [6.29, 7.65, 1.22], "O74": [5.44, 6.49, 3.26], "O83": [7.75, 6.97, 3.82], "O91": [4.05, 6.41, 10.25], "O93": [6.43, 7.2, 9.89], "Ti108": [7.14, 5.18, 3.89]}}, {"charge": "0", "unpaired_electrons": 0, "lowest_of_the_charges_tried_at_fermi_levels": "above 1.10 eV and below 3.58 eV", "formation_energy_in_r2scan_ev": 1.81, "bonds_of_the_added_Ti": "O at 1.92, O at 1.94, O at 2.03, O at 2.05, O at 2.12, O at 2.16, O at 2.27 Å", "unpaired_electrons_tried_in_either_method": [0], "starts": {"HSE06": 1, "r²SCAN": 7}, "largest_force_ev_per_angstrom": 0.035}, {"charge": "−1", "unpaired_electrons": 1, "carriers": "on or beside the defect", "lowest_of_the_charges_tried_at_fermi_levels": "above 3.58 eV and below 5.10 eV", "formation_energy_in_r2scan_ev": 4.93, "correction_included_in_hse06_ev": 0.27, "bonds_of_the_added_Ti": "O at 2.04, O at 2.11, O at 2.12, O at 2.12, O at 2.17, O at 2.17, O at 2.34 Å", "atoms_with_most_spin": [{"atom": "Ti108", "spin": 0.9}], "unpaired_electrons_tried_in_either_method": [1], "starts": {"HSE06": 1, "r²SCAN": 6}, "largest_force_ev_per_angstrom": 0.041}, {"charge": "−2", "unpaired_electrons": 2, "carriers": "on or beside the defect", "lowest_of_the_charges_tried_at_fermi_levels": "above 5.10 eV", "formation_energy_in_r2scan_ev": 9.2, "correction_included_in_hse06_ev": 0.71, "bonds_of_the_added_Ti": "O at 2.14, O at 2.17, O at 2.20, O at 2.26, O at 2.26, O at 2.27, O at 2.34 Å", "atoms_with_most_spin": [{"atom": "Ti108", "spin": 1.61}], "unpaired_electrons_tried_in_either_method": [0, 2], "starts": {"HSE06": 1, "r²SCAN": 10}, "largest_force_ev_per_angstrom": 0.014, "relaxed_positions_of_atoms_that_moved_over_0.15_angstrom": {"O83": [7.93, 7.28, 3.8]}}]}